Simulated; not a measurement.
{"formula": "Cu3AsS4", "space_group": "Pmn2_1", "property": "point defect", "of": {"defect": "interstitial S"}, "method": {"name": "r²SCAN supercell at one k-point, searched from several starting structures in PBEsol, corrected for its size, and set against HSE06's band edges", "program": "VASP 6.6.1, with our DFT code for the band edges and the permittivity, and pydefect 0.10.1 for the correction", "known_error": "This sort of defect wasn't checked systematically, but donors' levels deeper than 0.1 eV were 0.4 eV from measured ones on average, and anion vacancies' 0.6 eV; formation energies were 0.5 eV off for Schottky and Frenkel pairs, nearly all in halides, and a like calculation of neutral oxygen vacancies was 0.8 eV off."}, "notes": ["Charges from 0 to −2 were calculated, in a supercell of 64 atoms whose images lie 11.5 Å apart. There, at one mean-value k-point, away from Γ, VASP relaxed nine defect structures with PBEsol, and then, with r²SCAN, the best at each charge that the defect held. A relaxation stops, often at its first step in the second functional, once it is predicted to gain under 4 meV more in the first or 8 meV in the second, and that gain is counted. One that runs out of steps may have up to 50 meV left. The size correction (after Kumagai and Oba) uses a static permittivity of 13.2 to 14.4 by axis, from our DFT code's perturbation theory with r²SCAN. That functional gives this crystal a direct gap of only 0.16 eV, so the permittivity is a rough one, from a coarse k-mesh that avoids the points of high symmetry.", "The remaining notes are on the crystal's structure and ground state.", "r²SCAN puts Cu's and Ag's filled d levels too high, so such a compound's gap is typically 0.6 to 1.1 eV too narrow, and can close."], "caution": "Some of these results are doubtful; see the notes after them.", "structure": {"cell": {"a": 7.373, "b": 6.407, "c": 6.127}, "sites": [["Cu", "2a", 0, 0.1595, 0], ["Cu", "4b", 0.2494, 0.3285, 0.5047], ["As", "2a", 0, 0.83, 0.498], ["S", "2a", 0, 0.1575, 0.3719], ["S", "2a", 0, 0.8268, 0.8646], ["S", "4b", 0.2489, 0.6626, 0.3747]], "relaxed_in": "r²SCAN", "starting_structure": "a measured one from the Crystallography Open Database"}, "values": {"host_band_gap_eV": 0.94, "stable_charges": [0], "further_charges_may_be_stable": true, "transition_levels": [], "formation_energy_with_fermi_level_at_valence_band_top_eV": {"0": 2.11, "-1": 3.36}, "formation_energy_with_fermi_level_in_mid_gap_eV": 2.11, "growth_for_these_energies": {"favours_the_defect": "most", "chemical_potentials_from_elements_at_0_K_eV": {"S": 0.0}, "in_equilibrium_with": ["the phases into which the crystal would decompose, in its place", "elemental S"]}}, "ground_state": {"method": "r²SCAN", "program": "our DFT code", "energy_above_hull_meV_per_atom": 24, "magnetic_order": "none"}, "notes_on_the_results": {"notes": ["Aligned by the mean electrostatic potential, HSE06's valence-band top lies 0.61 eV below r²SCAN's, and its conduction-band bottom 0.15 eV above r²SCAN's, whose gap is 0.18 eV with the supercell's settings. Unless it is said below, a deep level stays put while those edges move, so its depth changes by that edge's shift.", "The defect is neutral at every Fermi level, with no level in the gap. No negative state was found to be stable in the gap (though the crossing (0/−1) lies only 0.31 eV inside the conduction band).", "At a charge of 0, it has 1 S at 2.02 Å and 1 As at 2.21 Å, and one S atom has moved 0.9 Å away from it.", "These energies put the crystal 24 meV per atom above its competing phases of other formulas, which is within the functional's error, so it is taken as level with them, which narrows the chemical potentials' range or fixes them.", "No run was made at a positive charge, since the search stops where PBEsol shows no level of the defect's own for more holes, so such a state isn't ruled out.", "At a charge of −1, where it isn't stable, the last carriers may be the band's own, which only so small a cell holds near the defect. Only its likeliest places were calculated, so a lower one may have been missed. Only the nearest neighbours are listed, so longer bonds may be left out.", "Another form of this crystal is 2 meV per atom lower, so this one may be unstable to a distortion that this supercell can't hold."]}, "run_times": {"this_property": ["Our DFT code, r²SCAN single point (16 atoms, 36 k-points): 14 s on 4 vCPUs (AMD EPYC).", "Our DFT code, HSE06 single point with band energies, 2 runs (16 atoms, 54 k-points): 2.5 min (bands at 2 k-points) and 2.8 min (bands at 4 k-points) on 16 vCPUs (AMD EPYC).", "Our DFT code, HSE06 single point (16 atoms, 54 k-points): 87 s on 16 vCPUs (AMD EPYC).", "Our DFT code, r²SCAN single point with band energies (16 atoms, 64 k-points, bands at 4 k-points): 14 s on 4 vCPUs (AMD EPYC).", "Our DFT code, r²SCAN DFPT permittivity and Born charges with their ground state (16 atoms, 36 k-points): 4.2 min on 16 vCPUs (AMD EPYC).", "Our DFT code, r²SCAN DFPT Γ-point phonons with their ground state (16 atoms, 36 k-points): 45 min on 16 vCPUs (AMD EPYC).", "pydefect, finite-size charge corrections, 6 runs: 2 to 3 s each on 4 vCPUs, summing to 15 s.", "Its runs, timed or not, include those on the perfect crystal, and any on an element, but not those behind its hull of competing phases."]}}